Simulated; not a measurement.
{"formula": "CoO", "space_group": "R-3m", "property": "sound speeds, the Debye temperature, and rough estimates of the thermal conductivity", "method": {"name": "Christoffel's equation for sound, starting from the crystal as relaxed in r²SCAN+U (U = 2.3 eV on Co)", "program": "dft", "run_in": "r²SCAN+U", "by_quantity": ["Debye temperature, longitudinal speed of sound, transverse speed of sound: r²SCAN+U, from the elastic constants"], "in_general": "The elastic constants, from strained cells in the ground state's own method, give the speeds and the Debye temperature. Cahill's model gives the conductivity of a glass, and Slack's formula a rough one for the crystal, with no scattering calculated and the anharmonicity guessed from Poisson's ratio. In our test on 51 measured crystals, with r²SCAN's elastic constants, Slack's was typically off by a factor of 2.6, either way. The ground state's own program gives the stresses. Our own scripts fit the elastic constants to them, and apply the published formulas."}, "structure": {"cell": {"a": 3.025, "c": 7.321}, "sites": [["Co", "3a", 0, 0, 0], ["O", "3b", 0, 0, 0.5]], "relaxed_in": "r²SCAN+U (U = 2.3 eV on Co)", "starting_structure": "a measured one from the Crystallography Open Database"}, "values": {"longitudinal_sound_speed_of_a_polycrystal_in_km/s": 6.83, "shear_sound_speed_of_a_polycrystal_in_km/s": 3.52, "Debye_mean_of_the_sound_speeds_in_km/s": 3.94, "highest_sound_speed_in_any_direction_in_km/s": 6.92, "lowest_sound_speed_in_any_direction_in_km/s": 3.36, "acoustic_impedance_of_a_polycrystal_in_MRayl": 43.9, "Debye_temperature_from_the_elastic_constants_in_K": 550, "least_lattice_thermal_conductivity_at_300_K_by_Cahill's_model_in_W/(m_K)": 1.35, "lattice_thermal_conductivity_at_300_K_by_Slack's_formula_in_W/(m_K)": 23.8}, "notes_on_the_results": {"notes": ["Sound, from the elastic constants by the DFT code's r²SCAN+U: in a polycrystal 6.83 km/s lengthwise and 3.52 in shear, from a bulk modulus of 194 GPa, a shear modulus of 79.7 GPa and a density of 6.43 g/cm³. Its acoustic impedance is 43.9 MRayl.", "The three waves' speeds in km/s are 6.74, 3.69 and 3.36 along a; 6.84, 3.68 and 3.68 along c. Over all directions they range from 3.36 to 6.92.", "Debye temperature: 550 K, from a mean speed of 3.94 km/s, which is over the single crystal's directions and weights the slowest waves most.", "Cahill's model gives 1.35 W/(m K) at 300 K for the conductivity that its lattice would have as a glass, which is roughly the least that it could have.", "Slack's formula gives 24 W/(m K) at 300 K, for 2 atoms in the primitive cell and a Grüneisen parameter of 1.90, which is only guessed from Poisson's ratio, 0.32. No scattering of phonons was calculated."]}, "run_times": {"this_calculation": ["r²SCAN+U relaxation in a fixed cell for the elastic constants, 2 runs (4 atoms, 500 k-points, spin-polarised, 1 step): 7 to 10 s each on 16 vCPUs (Intel Xeon).", "r²SCAN+U relaxation in a fixed cell for the elastic constants, 3 runs (4 atoms, 500 k-points, spin-polarised, 1 step): 27 to 83 s each on 4 vCPUs (Intel Xeon), summing to 3.1 min.", "Together these used 17 vCPU-minutes."]}}